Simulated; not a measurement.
{"material": "Pnnm NiSb₂(010) on Pnnm CrB₄(101)", "family": "joints between two conductors", "design": {"substrate": "CrB4", "film": "NiSb2", "fit": 1}, "method": "One abrupt interface between two stoichiometric slabs in vacuum, at 0 K, with the film strained to the substrate. Indices are on the axes of each space group's standard setting. Each crystal was relaxed beforehand in r²SCAN+rVV10 in VASP. The learned potential PET-MAD ranked its faces and endings, and with D3 chose the arrangement, and but for magnetic metals and some other magnets set the film's thinning and inner displacements and each slab's far face, which DFT holds as they are. r²SCAN+rVV10 in our DFT code (PAW, 480 eV, dipole correction) relaxed up to 6 Å on each side of the interface, and the same atoms of each slab alone, for up to three pairs of endings. The values are those of the pair with the highest work of separation less the cost of its two cuts, which is the potential's less what the bare slabs gain in DFT.", "check_against_measurements": {"summary": "The works were compared with published values for 30 pairs. The 6 pairs of solid elements, whose values rest on estimated surface energies, were 0.27 J/m² off (root mean square), but the 24 of a metal on a carbide, nitride or boride, mostly measured as liquid drops and then raised by 28% (the median by which the solid metals' calculated surface energies exceed their liquids' measured surface tensions), were 1.3 J/m² too high on average, and their differences hardly beat predicting none (1.15 against 1.26 J/m²). The work functions of 41 faces, nearly all of elements, were 0.31 eV off, and 0.11 eV too low on average. Works between other compounds, and the distance, are unchecked. About a fifth of the library was added after this comparison: most of its magnets, ordered alloys and semimetals, every crystal of over 24 atoms, and those with Pr, Nd or a noble gas.", "properties": {"work of separation": {"bar": "missed, with an error in a change of 1.18 J/m², against a bar of 0.45 and 1.44 for predicting no change", "least_change_taken_as_resolved": "1.45 J/m²"}, "contact potential": {"bar": "missed, with an error in a change of 0.41 eV, against a bar of 0.30 and 0.82 for predicting no change", "least_change_taken_as_resolved": "0.45 eV"}}}, "warnings": ["Nothing tests how far the two crystals would react in time, or whether this interface could be grown. Other faces, endings or oxygen contents can give very different values."], "caution": "Some of these results are doubtful; see the notes after them.", "substrate": {"formula": "CrB4", "space_group": "Pnnm", "lattice_lengths_A": [4.706, 5.452, 2.845], "face": "(101)", "cells_in_the_ending": 1, "outer_planes_before_relaxing": "B₄, Cr₂ at 0.5 Å, B₄ at 1.0 Å, B₄ at 2.5 Å", "on_the_relaxed_bare_face": "each element's outermost atom lies at a depth of 0.0 Å for B and 0.5 Å for Cr", "bare_work_function_eV": 5.31}, "film": {"formula": "NiSb2", "space_group": "Pnnm", "lattice_lengths_A": [5.172, 6.294, 3.848], "face": "(010)", "cells_in_the_ending": 1, "outer_planes_before_relaxing": "Sb, Ni at 0.9 Å, Sb at 1.8 Å", "on_the_relaxed_bare_face": "each element's outermost atom lies at a depth of 0.0 Å for Sb and 1.1 Å for Ni", "note": "The lattice lengths are the unstrained crystal's, and the bare levels the strained film's.", "bare_work_function_eV": 4.69}, "fit": "6 cells of NiSb₂(010) on 4 of CrB₄(101), with [001] along [1-1-1], in 119.9 Å² and 272 atoms; the film is strained by +0.8% and −0.4% in the plane and +0.1% along its normal", "values": {"work_of_separation_J_per_m2": 1.66, "shortest_distance_across_A": 2.12, "contact_potential_eV": -0.62}, "standard_errors": {}, "definitions": {"work_of_separation_J_per_m2": "The energy to part the interface into two relaxed slabs, with the film still strained.", "shortest_distance_across_A": "The shortest distance between an atom of the substrate and one of the film.", "contact_potential_eV": "The film's work function less the substrate's, on the bare faces that join."}, "search": ["the learned potential PET-MAD, with D3's dispersion, relaxed 32 placings, and has a work of separation of 1.78 J/m² for this one", "CrB₄ ends, before relaxing and in one cell of its face, in B₄, Cr₂ at 0.5 Å, B₄ at 1.0 Å, B₄ at 2.5 Å", "NiSb₂ ends, before relaxing and in one cell of its face, in Sb, Ni at 0.9 Å, Sb at 1.8 Å"], "other_endings": [], "bonding": "shortest distance across 2.12 Å (Ni–B, the film's atom first); contacts within 1.17 times their covalent radii and 0.7 Å of both atoms' shortest: Ni–B 3.3 per nm² at 2.12–2.24 Å, Sb–B 4.2 per nm² at 2.34–2.60 Å, Sb–Cr 6.7 per nm² at 2.63–2.81 Å", "structure": {"cell_A": [[5.452, 5.499, 0.0], [-10.903, 10.999, 0.0], [0.0, 0.0, 38.4]], "symbols": "B B B B Cr Cr B B B B B B B B Cr Cr B B B B B B B B Cr Cr B B B B B B B B Cr Cr B B B B B B B B Cr Cr B B B B B B B B Cr Cr B B B B B B B B Cr Cr B B B B B B B B Cr Cr B B B B B B B B Cr Cr B B B B B B B B Cr Cr B B B B B B B B Cr Cr B B B B B B B B Cr Cr B B B B B B B B Cr Cr B B B B B B B B Cr Cr B B B B B B B B Cr Cr B B B B B B B B Cr Cr B B B B B B B B Cr Cr B B B B B B B B Cr Cr B B B B B B B B Cr Cr B B B B B B B B Cr Cr B B B B Sb Ni Sb Sb Ni Sb Sb Ni Sb Sb Ni Sb Sb Ni Sb Sb Ni Sb Sb Ni Sb Sb Ni Sb Sb Ni Sb Sb Ni Sb Sb Ni Sb Sb Ni Sb Sb Ni Sb Sb Ni Sb Sb Ni Sb Sb Ni Sb Sb Ni Sb Sb Ni Sb Sb Ni Sb Sb Ni Sb Sb Ni Sb Sb Ni Sb Sb Ni Sb Sb Ni Sb", "substrate_atoms": 200, "positions_from_the_learned_potential_A": [[-1.78, 10.37, 7.35], [-0.94, 7.62, 7.34], [-3.4, 10.63, 7.51], [-4.77, 7.88, 7.51], [-5.45, 5.83, 7.82], [-2.72, 8.58, 7.82], [-2.0, 6.48, 8.03], [-0.72, 9.23, 8.03], [-3.7, 6.75, 8.19], [-4.48, 9.5, 8.19], [-1.74, 8.96, 9.59], [-0.99, 6.21, 9.59], [-3.43, 9.25, 9.76], [-4.74, 6.5, 9.76], [-5.45, 9.91, 10.18], [-2.72, 7.16, 10.18], [-2.01, 10.55, 10.56], [-0.71, 7.8, 10.56], [-3.71, 10.81, 10.71], [-4.47, 8.07, 10.71], [-1.74, 7.54, 12.03], [-0.98, 10.29, 12.03], [-3.44, 7.79, 12.18], [-4.73, 10.54, 12.18], [-5.45, 8.44, 12.58], [-2.73, 5.69, 12.58], [-2.01, 9.1, 12.97], [-0.72, 6.35, 12.97], [-3.71, 9.35, 13.13], [-4.47, 6.6, 13.13], [-1.75, 6.06, 14.45], [-0.98, 8.81, 14.46], [-3.44, 6.31, 14.61], [-4.73, 9.06, 14.61], [-5.45, 6.96, 14.99], [-2.73, 9.72, 14.99], [-2.01, 7.63, 15.4], [-0.71, 10.38, 15.39], [-3.71, 7.9, 15.55], [-4.46, 10.65, 15.55], [-1.74, 10.13, 16.92], [-0.98, 7.34, 16.95], [-3.44, 10.39, 17.1], [-4.72, 7.65, 17.07], [-5.44, 5.54, 17.38], [-2.71, 8.3, 17.38], [-2.05, 6.19, 17.71], [-0.69, 8.96, 17.7], [-3.68, 6.49, 17.91], [-4.5, 9.23, 17.93], [-7.23, 10.37, 7.35], [-6.39, 7.62, 7.34], [-8.85, 10.63, 7.51], [-4.77, 13.38, 7.51], [-5.45, 11.33, 7.82], [-8.17, 8.58, 7.82], [-2.0, 11.98, 8.03], [-6.18, 9.23, 8.03], [-3.7, 12.25, 8.19], [-4.48, 15.0, 8.19], [-7.19, 8.96, 9.59], [-0.99, 11.71, 9.59], [-8.88, 9.25, 9.76], [-4.74, 12.0, 9.76], [-5.45, 15.4, 10.18], [-2.72, 12.66, 10.18], [-7.47, 10.55, 10.56], [-6.16, 7.8, 10.56], [-9.16, 10.81, 10.71], [-4.47, 13.57, 10.71], [-7.2, 7.54, 12.03], [-6.43, 10.29, 12.03], [-3.44, 13.29, 12.18], [-10.19, 10.54, 12.18], [-5.45, 13.94, 12.58], [-2.73, 11.19, 12.58], [-7.46, 9.1, 12.97], [-6.17, 6.35, 12.97], [-9.16, 9.35, 13.13], [-4.47, 12.1, 13.13], [-1.74, 11.56, 14.45], [-6.43, 8.81, 14.46], [-3.44, 11.81, 14.61], [-4.74, 14.56, 14.6], [-5.46, 12.47, 15.0], [-8.18, 9.72, 15.0], [-7.46, 7.63, 15.39], [-6.17, 10.39, 15.39], [-3.71, 13.4, 15.54], [-9.93, 10.65, 15.57], [-7.21, 10.14, 16.92], [-6.43, 7.37, 16.94], [-8.94, 10.37, 17.06], [-4.73, 13.13, 17.03], [-5.44, 11.04, 17.38], [-8.17, 8.29, 17.38], [-2.05, 11.72, 17.72], [-6.13, 8.98, 17.69], [-3.68, 11.99, 17.88], [-4.53, 14.69, 17.95], [3.67, 4.88, 7.35], [-6.39, 13.12, 7.34], [2.05, 5.13, 7.51], [0.68, 2.38, 7.51], [0.0, 0.33, 7.82], [2.73, 3.08, 7.82], [-7.45, 11.98, 8.03], [-6.18, 14.73, 8.03], [-9.15, 12.25, 8.19], [0.98, 4.0, 8.19], [-7.19, 14.46, 9.59], [-6.44, 11.71, 9.59], [2.02, 3.75, 9.76], [0.71, 1.0, 9.76], [-0.0, 4.41, 10.18], [-8.18, 12.66, 10.18], [3.44, 5.05, 10.56], [-6.16, 13.3, 10.56], [1.74, 5.32, 10.71], [0.98, 2.57, 10.71], [-7.2, 13.03, 12.03], [4.47, 4.79, 12.03], [2.01, 2.29, 12.18], [0.72, 5.04, 12.18], [-0.0, 2.94, 12.58], [-8.18, 11.19, 12.58], [3.44, 3.6, 12.97], [-6.17, 11.85, 12.97], [1.74, 3.85, 13.13], [0.98, 1.1, 13.13], [-7.2, 11.56, 14.45], [-6.44, 14.3, 14.45], [-8.9, 11.81, 14.61], [0.72, 3.55, 14.6], [0.0, 1.46, 14.98], [2.72, 4.21, 14.98], [-7.47, 13.13, 15.4], [4.73, 4.87, 15.39], [1.73, 2.39, 15.57], [0.98, 5.14, 15.54], [3.7, 4.58, 16.92], [-6.46, 12.86, 16.92], [2.0, 4.86, 17.01], [0.71, 2.1, 17.1], [5.42, 5.52, 17.4], [2.7, 2.77, 17.4], [-7.51, 11.69, 17.8], [-6.19, 14.44, 17.82], [-9.18, 11.94, 18.05], [0.95, 3.71, 17.84], [-1.78, 4.88, 7.35], [-0.94, 2.12, 7.34], [-3.4, 5.13, 7.51], [0.68, 7.88, 7.51], [0.0, 5.83, 7.82], [-2.72, 3.08, 7.82], [3.45, 6.48, 8.03], [-0.72, 3.73, 8.03], [1.75, 6.75, 8.19], [0.98, 9.5, 8.19], [-1.74, 3.46, 9.59], [4.46, 6.21, 9.59], [-3.43, 3.75, 9.76], [0.71, 6.5, 9.76], [-0.0, 9.91, 10.18], [2.73, 7.16, 10.18], [-2.01, 5.05, 10.56], [-0.71, 2.3, 10.56], [-3.71, 5.32, 10.71], [0.98, 8.07, 10.71], [-1.74, 2.04, 12.03], [-0.98, 4.79, 12.03], [2.01, 7.79, 12.18], [-4.73, 5.04, 12.18], [-0.0, 8.44, 12.58], [2.73, 5.69, 12.58], [-2.01, 3.6, 12.97], [-0.72, 0.85, 12.97], [-3.71, 3.85, 13.13], [0.98, 6.6, 13.13], [3.71, 6.05, 14.45], [-0.98, 3.31, 14.45], [2.01, 6.31, 14.6], [0.72, 9.06, 14.61], [0.0, 6.96, 14.99], [-2.72, 4.21, 15.0], [-2.02, 2.12, 15.38], [-0.72, 4.88, 15.39], [1.73, 7.89, 15.55], [-4.46, 5.15, 15.57], [-1.74, 4.6, 16.93], [-0.98, 1.84, 16.87], [-3.43, 4.88, 17.11], [0.72, 7.62, 17.1], [0.01, 5.51, 17.38], [-2.72, 2.77, 17.38], [3.39, 6.19, 17.61], [-0.7, 3.42, 17.72], [1.77, 6.45, 17.88], [0.95, 9.22, 17.86], [0.55, 8.78, 31.06], [-4.37, 5.48, 29.96], [-1.39, 10.71, 29.43], [-3.52, 4.62, 27.84], [-2.06, 11.4, 26.99], [-5.13, 6.27, 26.12], [0.87, 8.46, 24.7], [-4.29, 5.4, 23.92], [-1.22, 10.55, 23.16], [-3.51, 4.7, 21.61], [-1.96, 11.23, 20.87], [-5.13, 6.25, 19.91], [4.19, 5.11, 31.06], [-0.74, 1.82, 29.96], [2.24, 7.05, 29.43], [0.11, 0.96, 27.84], [1.57, 7.74, 26.99], [-1.5, 2.6, 26.12], [4.48, 4.84, 24.61], [-0.66, 1.78, 23.96], [2.54, 6.8, 22.99], [0.22, 0.64, 20.09], [1.63, 7.82, 20.93], [-1.62, 2.92, 19.87], [-3.08, 12.45, 31.06], [-8.01, 9.15, 29.96], [-5.02, 14.38, 29.43], [-7.16, 8.29, 27.84], [-5.7, 15.07, 26.99], [-8.77, 9.93, 26.12], [-2.94, 12.26, 24.77], [-8.03, 9.13, 23.81], [-4.94, 14.23, 22.71], [-7.01, 8.03, 21.79], [-5.47, 14.62, 19.88], [-8.37, 9.32, 19.76], [-2.17, 6.03, 31.06], [-1.65, 8.23, 29.96], [-4.12, 7.96, 29.43], [-0.8, 7.37, 27.84], [-4.79, 8.66, 26.99], [-2.41, 9.02, 26.12], [-1.86, 5.72, 24.7], [-1.55, 8.15, 23.92], [-3.95, 7.8, 23.18], [-0.79, 7.47, 21.6], [-4.71, 8.49, 20.92], [-2.47, 8.98, 19.88], [1.46, 2.36, 31.06], [1.99, 4.57, 29.96], [-0.48, 4.3, 29.43], [2.84, 3.71, 27.84], [-1.15, 4.99, 26.99], [1.23, 5.35, 26.12], [1.76, 2.09, 24.6], [2.06, 4.53, 23.96], [-0.19, 4.05, 23.01], [2.92, 3.38, 20.08], [-1.12, 5.08, 20.97], [1.04, 5.62, 19.93], [-5.81, 9.7, 31.06], [-5.28, 11.9, 29.96], [-7.75, 11.63, 29.43], [-4.43, 11.04, 27.84], [-8.42, 12.32, 26.99], [-6.04, 12.68, 26.12], [-5.67, 9.52, 24.78], [-5.3, 11.88, 23.8], [-7.65, 11.47, 22.71], [-4.27, 10.8, 21.77], [-8.16, 11.84, 19.92], [-5.63, 12.09, 19.74]], "relaxed_positions_A": [[-1.78, 10.37, 7.35], [-0.94, 7.62, 7.34], [-3.4, 10.63, 7.51], [-4.77, 7.88, 7.51], [-5.45, 5.83, 7.82], [-2.72, 8.58, 7.82], [-2.0, 6.48, 8.03], [-0.72, 9.23, 8.03], [-3.7, 6.75, 8.19], [-4.48, 9.5, 8.19], [-1.74, 8.96, 9.59], [-0.99, 6.21, 9.59], [-3.43, 9.25, 9.76], [-4.74, 6.5, 9.76], [-5.45, 9.91, 10.18], [-2.72, 7.16, 10.18], [-2.01, 10.55, 10.56], [-0.71, 7.8, 10.56], [-3.71, 10.81, 10.71], [-4.47, 8.07, 10.71], [-1.74, 7.54, 12.03], [-0.98, 10.29, 12.03], [-3.44, 7.79, 12.18], [-4.73, 10.54, 12.18], [-5.45, 8.44, 12.58], [-2.73, 5.69, 12.58], [-2.01, 9.1, 12.97], [-0.72, 6.35, 12.97], [-3.71, 9.35, 13.13], [-4.47, 6.6, 13.13], [-1.74, 6.06, 14.46], [-0.98, 8.81, 14.47], [-3.44, 6.3, 14.61], [-4.73, 9.06, 14.6], [-5.44, 6.97, 15.01], [-2.72, 9.72, 15.01], [-2.0, 7.64, 15.4], [-0.72, 10.39, 15.39], [-3.7, 7.89, 15.54], [-4.46, 10.64, 15.55], [-1.73, 10.12, 16.94], [-0.96, 7.34, 16.97], [-3.44, 10.35, 17.1], [-4.7, 7.6, 17.07], [-5.43, 5.51, 17.4], [-2.7, 8.27, 17.4], [-2.03, 6.18, 17.72], [-0.68, 8.95, 17.71], [-3.66, 6.46, 17.9], [-4.5, 9.2, 17.92], [-7.23, 10.37, 7.35], [-6.39, 7.62, 7.34], [-8.85, 10.63, 7.51], [-4.77, 13.38, 7.51], [-5.45, 11.33, 7.82], [-8.17, 8.58, 7.82], [-2.0, 11.98, 8.03], [-6.18, 9.23, 8.03], [-3.7, 12.25, 8.19], [-4.48, 15.0, 8.19], [-7.19, 8.96, 9.59], [-0.99, 11.71, 9.59], [-8.88, 9.25, 9.76], [-4.74, 12.0, 9.76], [-5.45, 15.4, 10.18], [-2.72, 12.66, 10.18], [-7.47, 10.55, 10.56], [-6.16, 7.8, 10.56], [-9.16, 10.81, 10.71], [-4.47, 13.57, 10.71], [-7.2, 7.54, 12.03], [-6.43, 10.29, 12.03], [-3.44, 13.29, 12.18], [-10.19, 10.54, 12.18], [-5.45, 13.94, 12.58], [-2.73, 11.19, 12.58], [-7.46, 9.1, 12.97], [-6.17, 6.35, 12.97], [-9.16, 9.35, 13.13], [-4.47, 12.1, 13.13], [-1.74, 11.57, 14.46], [-6.43, 8.82, 14.47], [-3.45, 11.81, 14.6], [-4.73, 14.57, 14.61], [-5.45, 12.47, 15.01], [-8.18, 9.72, 15.01], [-7.45, 7.64, 15.4], [-6.18, 10.39, 15.4], [-3.71, 13.39, 15.54], [-9.92, 10.64, 15.57], [-7.21, 10.13, 16.93], [-6.41, 7.36, 16.96], [-8.92, 10.35, 17.07], [-4.71, 13.1, 17.03], [-5.43, 11.02, 17.39], [-8.16, 8.27, 17.38], [-2.03, 11.71, 17.73], [-6.14, 8.96, 17.72], [-3.67, 11.96, 17.89], [-4.52, 14.66, 17.95], [3.67, 4.88, 7.35], [-6.39, 13.12, 7.34], [2.05, 5.13, 7.51], [0.68, 2.38, 7.51], [0.0, 0.33, 7.82], [2.73, 3.08, 7.82], [-7.45, 11.98, 8.03], [-6.18, 14.73, 8.03], [-9.15, 12.25, 8.19], [0.98, 4.0, 8.19], [-7.19, 14.46, 9.59], [-6.44, 11.71, 9.59], [2.02, 3.75, 9.76], [0.71, 1.0, 9.76], [-0.0, 4.41, 10.18], [-8.18, 12.66, 10.18], [3.44, 5.05, 10.56], [-6.16, 13.3, 10.56], [1.74, 5.32, 10.71], [0.98, 2.57, 10.71], [-7.2, 13.03, 12.03], [4.47, 4.79, 12.03], [2.01, 2.29, 12.18], [0.72, 5.04, 12.18], [0.0, 2.94, 12.58], [-8.18, 11.19, 12.58], [3.44, 3.6, 12.97], [-6.17, 11.85, 12.97], [1.74, 3.85, 13.13], [0.98, 1.1, 13.13], [-7.2, 11.57, 14.47], [-6.43, 14.31, 14.47], [-8.9, 11.81, 14.62], [0.73, 3.55, 14.61], [0.0, 1.46, 15.0], [2.73, 4.21, 15.0], [-7.46, 13.13, 15.42], [4.73, 4.87, 15.41], [1.73, 2.38, 15.58], [0.98, 5.13, 15.54], [3.71, 4.57, 16.96], [-6.44, 12.86, 16.95], [2.01, 4.83, 17.04], [0.72, 2.06, 17.12], [5.43, 5.5, 17.41], [2.71, 2.76, 17.42], [-7.5, 11.67, 17.8], [-6.19, 14.42, 17.86], [-9.17, 11.92, 18.06], [0.96, 3.69, 17.87], [-1.78, 4.88, 7.35], [-0.94, 2.12, 7.34], [-3.4, 5.13, 7.51], [0.68, 7.88, 7.51], [0.0, 5.83, 7.82], [-2.72, 3.08, 7.82], [3.45, 6.48, 8.03], [-0.72, 3.73, 8.03], [1.75, 6.75, 8.19], [0.98, 9.5, 8.19], [-1.74, 3.46, 9.59], [4.46, 6.21, 9.59], [-3.43, 3.75, 9.76], [0.71, 6.5, 9.76], [-0.0, 9.91, 10.18], [2.73, 7.16, 10.18], [-2.01, 5.05, 10.56], [-0.71, 2.3, 10.56], [-3.71, 5.32, 10.71], [0.98, 8.07, 10.71], [-1.74, 2.04, 12.03], [-0.98, 4.79, 12.03], [2.01, 7.79, 12.18], [-4.73, 5.04, 12.18], [0.0, 8.44, 12.58], [2.73, 5.69, 12.58], [-2.01, 3.6, 12.97], [-0.72, 0.85, 12.97], [-3.71, 3.85, 13.13], [0.98, 6.6, 13.13], [3.71, 6.06, 14.46], [-0.98, 3.31, 14.46], [2.01, 6.31, 14.6], [0.72, 9.06, 14.61], [0.0, 6.97, 15.0], [-2.72, 4.22, 15.0], [-2.01, 2.13, 15.39], [-0.72, 4.88, 15.39], [1.73, 7.89, 15.55], [-4.46, 5.14, 15.56], [-1.73, 4.59, 16.95], [-0.97, 1.84, 16.9], [-3.42, 4.84, 17.13], [0.74, 7.58, 17.1], [0.02, 5.5, 17.37], [-2.72, 2.75, 17.38], [3.4, 6.18, 17.66], [-0.69, 3.41, 17.75], [1.78, 6.43, 17.92], [0.96, 9.19, 17.89], [0.49, 8.78, 31.12], [-4.43, 5.48, 30.03], [-1.45, 10.71, 29.5], [-3.58, 4.62, 27.9], [-2.12, 11.4, 27.06], [-5.19, 6.27, 26.19], [0.84, 8.44, 24.75], [-4.34, 5.39, 24.0], [-1.27, 10.52, 23.21], [-3.58, 4.71, 21.68], [-2.07, 11.22, 20.95], [-5.25, 6.24, 19.94], [4.13, 5.11, 31.12], [-0.8, 1.82, 30.03], [2.19, 7.05, 29.5], [0.05, 0.96, 27.9], [1.51, 7.74, 27.06], [-1.56, 2.6, 26.19], [4.42, 4.86, 24.7], [-0.72, 1.78, 24.02], [2.5, 6.78, 22.99], [0.21, 0.63, 20.14], [1.57, 7.85, 20.94], [-1.64, 2.92, 19.89], [-3.14, 12.45, 31.12], [-8.06, 9.15, 30.03], [-5.08, 14.38, 29.5], [-7.22, 8.29, 27.9], [-5.76, 15.07, 27.06], [-8.83, 9.93, 26.19], [-2.97, 12.24, 24.84], [-8.08, 9.13, 23.9], [-4.98, 14.24, 22.81], [-7.1, 8.03, 21.88], [-5.45, 14.63, 19.89], [-8.35, 9.33, 19.79], [-2.23, 6.03, 31.12], [-1.7, 8.23, 30.03], [-4.18, 7.96, 29.5], [-0.86, 7.37, 27.9], [-4.85, 8.66, 27.06], [-2.47, 9.02, 26.19], [-1.91, 5.71, 24.78], [-1.6, 8.14, 24.0], [-3.99, 7.77, 23.21], [-0.84, 7.47, 21.67], [-4.8, 8.49, 20.96], [-2.56, 8.98, 19.92], [1.4, 2.36, 31.12], [1.93, 4.57, 30.03], [-0.54, 4.3, 29.5], [2.78, 3.71, 27.9], [-1.21, 4.99, 27.06], [1.17, 5.35, 26.19], [1.69, 2.11, 24.7], [2.01, 4.53, 24.02], [-0.25, 4.05, 23.05], [2.93, 3.38, 20.13], [-1.2, 5.1, 21.01], [1.0, 5.6, 19.96], [-5.87, 9.7, 31.12], [-5.34, 11.9, 30.03], [-7.81, 11.63, 29.5], [-4.49, 11.04, 27.9], [-8.48, 12.32, 27.06], [-6.1, 12.68, 26.19], [-5.7, 9.49, 24.84], [-5.35, 11.88, 23.9], [-7.71, 11.49, 22.8], [-4.37, 10.8, 21.85], [-8.17, 11.86, 19.93], [-5.66, 12.11, 19.78]], "largest_force_eV_per_A": 0.036}, "notes_on_the_results": {"warnings": ["The joined cell has rearranged, moving an atom of Sb in NiSb₂ by 1.6 Å, and another search could end elsewhere."]}, "run_times": ["structure search with the learned potential PET-MAD and D3 (272 atoms): 726 s on 16 vCPUs (AMD EPYC).", "r²SCAN+rVV10 relaxation of a slab in our DFT code, 3 runs (72 to 272 atoms): 172 to 775 s each on 16 vCPUs (Intel Xeon).", "r²SCAN+rVV10 single point of a slab in our DFT code, 3 runs (72 to 272 atoms): 75 to 511 s each on 16 vCPUs (Intel Xeon)."]}